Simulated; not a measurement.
{"formula": "GdNbO4", "space_group": "I4_1/a", "property": "magnetic ordering temperature, exchange couplings and magnons", "method": {"name": "r²SCAN fit to collinear orders' energies, with a classical Monte Carlo", "program": "The DFT code and UppASD 6.0.2", "known_error": "Our tests had too few crystals with such spins to give its error."}, "notes": ["The couplings are from the energies of collinear orders, with the relaxed crystal held. 12 runs were made, in cells of up to 24 atoms. The k-meshes have 36 to 75 points.", "The magnons are from linear spin-wave theory without anisotropy.", "The Curie–Weiss temperature is much rougher than an ordering temperature, and can have the wrong sign where couplings compete.", "A coupling's neighbours are the number of such pairs that an atom of its first site has, on average.", "With the same couplings, quantum spins S would have mean-field and Curie–Weiss temperatures (S + 1)/S times as large as these classical ones.", "The model leaves out the spins' dipolar energy, which matters where they order at a few kelvin.", "The remaining notes are on the crystal's structure and ground state.", "In a wide-gap oxide of Ti, V, Nb, Ta, Mo or W, the gap in r²SCAN is typically 0 to 15% below the measured edge of absorption, by our tests.", "r²SCAN can choose the wrong magnetic order, or give one to a crystal that really has none."], "values": {"neel_temperature_K": 2.1, "mean_field_temperature_K": 3.2, "curie_weiss_temperature_K": -3.2, "model_keeps_the_order": true, "magnon_bandwidth_meV": 0.23, "fastest_magnon_speed_km_per_s": 0.097, "slowest_magnon_speed_km_per_s": 0.07, "mean_spins_with_what_they_induce_μB": {"Gd": 7.0}, "chief_couplings": [{"pair": "Gd–Gd", "distance_Å": 3.83, "neighbours": 4, "spins": "opposed", "J_meV": -0.2}, {"pair": "Gd–Gd", "distance_Å": 5.25, "neighbours": 4, "spins": "parallel", "J_meV": 0.0}, {"pair": "Gd–Gd", "distance_Å": 6.5, "neighbours": 4, "spins": "opposed", "J_meV": -0.01}, {"pair": "Gd–Gd", "distance_Å": 6.69, "neighbours": 8, "spins": "parallel", "J_meV": 0.0}, {"pair": "Gd–Gd", "distance_Å": 7.42, "neighbours": 4, "spins": "parallel", "J_meV": 0.0}]}, "measured": ["Measured on GdNbO4 (C2/c): Néel temperature 1.67 K.", "Measured on GdNbO4 (phase not stated): Néel temperature 1.67 K."], "structure": {"origin_choice": 2, "cell": {"a": 5.25, "c": 11.139}, "sites": [["Gd", "4a", 0, 0.25, 0.125], ["Nb", "4b", 0, 0.25, 0.625], ["O", "16f", 0.1732, -0.0018, 0.2863]], "relaxed_in": "r²SCAN", "starting_structure": "a calculated one from the Open Quantum Materials Database"}, "ground_state": {"method": "r²SCAN", "program": "dft", "energy_above_hull_meV_per_atom": 0, "magnetic_order": "antiferromagnetic"}, "notes_on_the_results": {"notes": ["They are fitted to E = −Σ J e·e over pairs of unit vectors, so a positive J favours parallel spins. There are 5 couplings, out to 7.4 Å, which take in those of longer bonds. The fit has no separate term for one bond within that reach. The fit misses the energies by 0.00 meV per spin, where those energies span 0.83 meV per spin.", "All of one atom's couplings add up to: Gd +0.83 meV. In such a sum each counts as positive where it favours this order. In the model, parallel spins lie 0.83 meV per spin above this order, with the structure held.", "In the model this order is stable against every small turn, so no spiral, canting or other order lies lower."]}, "run_times": {"this_property": ["r²SCAN single point, 4 runs (spin-polarised): from 11 s (12 atoms, 75 k-points) to 32 s (24 atoms, 36 k-points) on 4 vCPUs (AMD EPYC), summing to 74 s.", "r²SCAN single point, 8 runs (24 atoms, spin-polarised): from 10 s (36 k-points) to 23 s (40 k-points) on 16 vCPUs, summing to 2.0 min.", "UppASD, classical Heisenberg Monte Carlo temperature scan with the model's ground state and spin waves (2 spins and 24 couplings per cell, supercells of some thousands of spins): 22 s on 16 vCPUs (AMD EPYC).", "Together these used 43 vCPU-minutes."]}}